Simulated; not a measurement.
{"step": "CH3N(C)CH2CH2NCH* → CH3N(C)CH2CH2N* + CH*", "face": "NiAl(110)", "about": "Part of a network of reactions for the thermal atomic layer deposition of NiAl on itself. The slab was cut from the crystal at rev-vdW-DF2's lattice (a = 2.881 Å), and is 6.2 Å thick, with its lowest 50% of atoms held and Al and Ni outermost. In rev-vdW-DF2 it had the lowest surface energy of 8 endings of 5 low-index faces that aren't polar, each in its smallest cell, at chemical potentials midway between those of the film's equilibria with its two neighbouring solids. In rev-vdW-DF2's tests of this slab with Cl, CO and an adatom, a finer k-mesh than the energies' moved an energy of adsorption by up to 0.02 eV (1.2%), a wider cell (where the site was the same) by 0.01 eV (1.1%), and more held layers by 0.04 eV (2.9%), where the percentages are of those energies' mean size.", "method": "Plane-wave PAW DFT in our DFT code. rev-vdW-DF2 made the structures and vibrations, from starts that learned potentials proposed, and r²SCAN+rVV10, optB88-vdW and RPBE are single points on those structures. optB88-vdW is close kin to rev-vdW-DF2, so their agreement shows little, and RPBE has no dispersion, so it binds large fragments too weakly. A star marks what is adsorbed. Each fragment is alone in its cell on a clean face, where a film that grows is crowded and rough. Energies are electronic, with no zero-point energy unless they say so. The slab is Al32Ni32, with its lowest 32 atoms held, in a cell of 0.94 nm² by 25 Å, with a dipole correction. Its k-mesh is 2×2 shifted for structures and 3×3 for energies, which are extrapolated from a Gaussian smearing of 0.2 eV. Each energy had a search for lower electronic states. rev-vdW-DF2's also tested for a magnet, and the other methods have spin only where it found one. Wavenumbers are with the slab held still, so by the reduced mass the stretch of a bond to one of its atoms is too low, by up to about half where that atom is much the lighter. Reactants and products are each at their lowest found, and apart, from runs that aren't among those timed here. Atoms count as bonded within 1.22 times the sum of their covalent radii plus 0.1 Å, and hollows of different stacking aren't told apart.", "search": "The learned potential PET-MAD began 18 scans and 40 guesses with the bonds half made, and refined the lowest, which it also tried at 24 other places. Another learned potential climbed from 32 copies of the lowest tops. DFT tried 2 of the lowest paths, and a lower one may exist. Moves between sites and conformers are taken to be faster than the step. One calculator jumped between all these structures, which is the likely cause of any warning on its trajectory's energy.", "known_errors": ["Against 15 barriers of small molecules on Ru, Rh, Ir and NiAl, derived from measurements (three are those of functionals that match molecular beams, one of them RPBE), the mean absolute error was 0.41 eV (46% of the mean size) in rev-vdW-DF2, 0.50 (55%) in r²SCAN+rVV10, 0.35 (39%) in optB88-vdW and 0.16 (18%) in RPBE. On average rev-vdW-DF2 put the 7 from the gas 0.56 eV (77%) too low, the 5 splittings on the surface 0.29 eV (31%) too low and the 3 recombinations 0.28 eV (22%) too high. In rev-vdW-DF2, 29 differences between them of over 0.2 eV (0.87 on average) were 58% off, and 86% had the right sign. So rev-vdW-DF2 missed our pass mark (0.2 eV and 25%, with differences under 50% off and 85% right in sign). RPBE met it. Trends between faces are barely tested. No measured case had a halogen, a precursor or a large ligand, or was on Mo or a silicide.", "A random 162 steps were searched again on PET-MAD alone, about three times as hard and from another seed. In rev-vdW-DF2 its top was over 0.1 eV lower (about 14% of a typical barrier) in 24, and that much higher in 11. Only 10 of the lower ones were converged saddles that lead to the products, and those were at most 0.5 eV lower.", "As a test of the program alone, VASP made r²SCAN+rVV10 single points on the same structures for 1099 steps of smaller fragments without spin. Its barriers differed from our DFT code's by a mean 0.004 eV (0.6% of their mean size), and by at most 0.03."], "outcome": "The top is a saddle that was converged on DFT's forces, with a negative curvature along its mode. DFT relaxations from its two sides gave the structures before and after it. Those could stop at 0.05 eV/Å, so either may be a shelf and no true minimum.", "top_above_the_reactants_eV": {"rev-vdW-DF2": 0.99, "r²SCAN+rVV10": 1.0, "optB88-vdW": 0.97, "RPBE": 1.04, "range": "0.07 eV, 7% of their mean size (0.03 eV without RPBE)"}, "reaction_energy_eV": {"rev-vdW-DF2": -0.28, "r²SCAN+rVV10": -0.3, "optB88-vdW": -0.37, "RPBE": -0.26, "range": "0.11 eV, 36% of their mean size (0.09 eV without RPBE)", "signs": "agree"}, "rates": {"about": "By transition-state theory, at kT/h over the highest in free energy of the top and the two sides, with no tunnelling, diffusion or count of equivalent paths. Where two fragments meet, a constant is per site, and is to be multiplied by both coverages. The adsorbate's atoms vibrate harmonically on a rigid slab, with imaginary modes and those under 50 cm⁻¹ raised to that, which understates the entropy of what is loosely bound.", "°C": [200, 300, 400], "forward": {"rev-vdW-DF2_zero_point_change_to_the_top_eV": -0.06, "rev-vdW-DF2_prefactor_over_the_top_at_300_°C_per_s": "9.9e+12", "log10_rate_constant_per_s": {"rev-vdW-DF2": [3.1, 4.9, 6.1], "r²SCAN+rVV10": [2.9, 4.7, 6.0], "optB88-vdW": [3.2, 5.0, 6.2], "RPBE": [2.5, 4.4, 5.7], "range": [0.7, 0.6, 0.5], "range_without_RPBE": [0.3, 0.3, 0.2]}}, "backward": {"rev-vdW-DF2_zero_point_change_to_the_top_eV": -0.02, "rev-vdW-DF2_prefactor_over_the_top_at_300_°C_per_s": "1.4e+13", "log10_rate_constant_per_s": {"rev-vdW-DF2": [-0.2, 2.2, 3.8], "r²SCAN+rVV10": [-0.6, 1.8, 3.5], "optB88-vdW": [-1.1, 1.5, 3.2], "RPBE": [-0.6, 1.8, 3.6], "range": [0.9, 0.7, 0.6], "range_without_RPBE": [0.9, 0.7, 0.6]}}}, "in_rev-vdW-DF2": {"apart": {"CH3N(C)CH2CH2NCH*": "C to 2 Al and 2 Ni; N to 1 Al and 1 Ni; C to 1 Al and 2 Ni", "CH*": "C to 2 Al and 2 Ni", "CH3N(C)CH2CH2N*": "C to 1 Al and 2 Ni; N to 2 Al and 1 Ni"}, "along_the_path": {"before": {"eV_against_the_top_on_the_structures_mesh": -0.87, "parting_N13–C14_Å": 1.38, "bonded": "C to 1 Al and 2 Ni (×2); N to 1 Al and 1 Ni"}, "top": {"eV_against_the_top_on_the_structures_mesh": 0.0, "parting_N13–C14_Å": 1.88, "bonded": "C to 2 Al and 2 Ni (×2); N to 2 Al and 1 Ni"}, "after": {"eV_against_the_top_on_the_structures_mesh": -0.69, "parting_N13–C14_Å": 2.66, "bonded": "C to 2 Al and 2 Ni; N to 2 Al and 1 Ni; C to 1 Al and 2 Ni"}}, "at_the_top": {"bonds_to_the_slab_Å": {"C1–Ni(s)": [1.89, 1.9], "C1–Al(s)": [2.28, 2.48], "N13–Al(s)": [1.91, 2.17], "N13–Ni(s)": [1.99], "C14–Ni(s)": [1.92, 1.94], "C14–Al(s)": [2.18, 2.44]}, "own_bonds_Å": {"C1–N2": 1.35, "N2–C3": 1.46, "N2–C7": 1.47, "C7–C10": 1.54, "C10–N13": 1.47, "N13–C14": 1.88}, "bader_charge_e": -2.48, "bader_charges_e": {"C1": -0.34, "N2": -1.09, "C3": 0.32, "C7": 0.33, "C10": 0.34, "N13": -1.4, "C14": -0.79}, "work_function_eV": {"clean": 4.89, "with_it": 3.52}, "d_band_centre_of_the_bonded_atoms_when_clean_eV": -1.53, "largest_move_of_a_slab_atom_Å": 0.43, "wavenumbers_cm-1": "440i 78 108 121 160 190 249 284 294 324 378 445 475 492 497 571 647 722 800 863 949 1007 1017 1042 1079 1086 1149 1219 1234 1309 1321 1341 1394 1418 1422 1429 1448 2888 2902 2926 2939 2973 2978 2990 3038", "structure_Å": "C1 0.00 0.00 1.10; N2 -0.20 0.22 2.42; C3 -0.97 -0.72 3.23; H4 -2.05 -0.46 3.23; H5 -0.87 -1.72 2.81; H6 -0.60 -0.70 4.27; C7 0.02 1.55 2.99; H8 0.97 1.93 2.58; H9 0.11 1.45 4.08; C10 -1.11 2.54 2.67; H11 -0.91 3.45 3.26; H12 -2.09 2.14 3.00; N13 -1.17 2.87 1.24; C14 -1.66 4.67 1.03; H15 -1.72 4.87 2.11; Al(s) -1.58 1.17 -0.04; Al(s) 1.81 -1.30 0.01; Ni(s) 0.97 1.00 -0.19; Ni(s) -0.72 -1.32 -0.06; Al(s) 0.19 3.45 0.03; Ni(s) -2.73 3.35 0.09; Al(s) -3.25 5.76 0.01; Ni(s) -0.62 5.83 -0.09"}}, "run_times": ["a search for a fragment's poses with the learned potential PET-MAD (79 atoms): 444 s on 16 vCPUs (AMD EPYC).", "a search for a step's saddles with the learned potential PET-MAD (79 atoms): 288 s on 16 vCPUs (AMD EPYC).", "rev-vdW-DF2 search for a saddle and its ends in our DFT code, with the learned potential PET-MAD choosing the steps (79 atoms): 437 s on 16 vCPUs (AMD EPYC).", "rev-vdW-DF2 relaxation of a slab in our DFT code (64 atoms): 23 s on 16 vCPUs (AMD EPYC).", "rev-vdW-DF2 single point on a slab in our DFT code, with a search for lower electronic states, 3 runs (64 to 79 atoms): 12 to 181 s each on 16 vCPUs (AMD EPYC).", "r²SCAN+rVV10 single point on a slab in our DFT code, with a search for lower electronic states, 2 runs (64 to 79 atoms): 68 to 185 s each on 16 vCPUs (AMD EPYC, Intel Xeon).", "optB88-vdW single point on a slab in our DFT code, with a search for lower electronic states, 2 runs (64 to 79 atoms): 25 to 31 s each on 16 vCPUs (AMD EPYC).", "RPBE single point on a slab in our DFT code, with a search for lower electronic states, 2 runs (64 to 79 atoms): 17 to 33 s each on 16 vCPUs (AMD EPYC).", "searches for saddles and their ends with a learned potential, and not DFT (79 atoms): 14 s on one shared H100.", "rev-vdW-DF2 force constants of an adsorbate by finite differences in our DFT code, 3 runs (79 atoms): 479 to 997 s each on 16 vCPUs (AMD EPYC, Intel Xeon)."]}